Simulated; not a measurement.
{"formula": "KLiZnO2", "space_group": "C2/m", "property": "elastic stiffness", "method": {"name": "r²SCAN, from the stresses under strains of about 1% with the atoms relaxed, at 0 K", "program": "dft", "known_error": "In our tests of r²SCAN on semiconductors and insulators without moments, the bulk modulus was typically 6% from the measured one (167 crystals), and the shear modulus 4%, mostly too high (57)."}, "notes": ["The constants are the independent ones, in Voigt's notation, with x along a and y in the plane of a and b.", "The first three moduli are a polycrystal's, as Hill's means of Reuss's and Voigt's bounds, and they give the sound speeds and the Debye temperature. The hydrostatic bulk modulus is a single crystal's, in the limit of zero pressure. The minimum conductivity is Cahill's estimate of what vibrations alone would carry in the same solid fully disordered, at high temperature, and isn't the crystal's.", "An elastically stable crystal can still have unstable vibrations.", "The remaining notes are on the crystal's structure and ground state.", "The gap in r²SCAN is typically 20 to 30% too narrow, by our tests."], "structure": {"cell": {"a": 10.758, "b": 3.331, "c": 8.196, "beta": 120.06}, "sites": [["K", "4i", 0.163, 0, 0.1305], ["Li", "4i", 0.3411, 0, 0.555], ["Zn", "4i", 0.0441, 0, 0.6827], ["O", "4i", 0.1617, 0, 0.5616], ["O", "4i", 0.4626, 0, 0.1946]], "relaxed_in": "r²SCAN", "starting_structure": "a calculated one from the Materials Project"}, "values": {"bulk_modulus_GPa": 67.7, "shear_modulus_GPa": 36.3, "young_modulus_GPa": 92.3, "poisson_ratio": 0.27, "elastically_stable": true, "elastic_constants_GPa": {"C11": 133, "C12": 37.6, "C13": 40.8, "C22": 151, "C23": 34.9, "C33": 106, "C44": 22.1, "C55": 39.7, "C66": 35.3, "C15": -2.8, "C25": -1.1, "C35": -7.8, "C46": 1.0}, "density_g_per_cm3": 3.75, "hydrostatic_bulk_modulus_GPa": 66.8, "bulk_modulus_bounds_GPa": [66.8, 68.5], "shear_modulus_bounds_GPa": [34.6, 37.9], "universal_anisotropy_index": 0.5, "bulk_over_shear_modulus": 1.87, "young_moduli_along_x_y_z_GPa": [113, 135, 88.8], "linear_compressibilities_along_x_y_z_per_TPa": [4.44, 4.02, 6.5], "longitudinal_sound_speed_km_per_s": 5.56, "transverse_sound_speed_km_per_s": 3.11, "mean_sound_speed_km_per_s": 3.46, "debye_temperature_K": 442, "minimum_lattice_thermal_conductivity_W_per_m_K": 1.2}, "ground_state": {"method": "r²SCAN", "program": "dft", "energy_above_hull_meV_per_atom": 0, "magnetic_order": "none"}, "run_times": {"this_property": ["r²SCAN relaxation in a fixed cell for the elastic constants, 9 runs (10 atoms, 144 k-points): from 6 s (1 step) to 22 s (6 steps) on 16 vCPUs (AMD EPYC), summing to 1.9 min."]}}